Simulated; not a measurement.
{"formula": "InGaO3", "space_group": "R-3", "property": "point defect", "of": {"defect": "Mg on In's site"}, "method": {"name": "HSE06 supercell at one k-point, with the atoms held where r²SCAN left them after a search in PBEsol, and corrected for its size", "program": "VASP 6.6.1, with our DFT code for the band gap and the permittivities, and pydefect 0.10.1 for the correction", "known_error": "Only two deep acceptors' levels were checked, which were 0.06 and 0.13 eV deeper than measured; it binds localised holes less deeply than our study in r²SCAN, by up to 2 eV in the widest gaps."}, "notes": ["Charges from +3 to −1 were calculated, in a supercell of 80 atoms whose images lie 10.5 Å apart. There, at one mean-value k-point, away from Γ, VASP relaxed 13 defect structures with PBEsol, and then, with r²SCAN, the best at each charge that the defect held. A relaxation stops, often at its first step in the second functional, once it is predicted to gain under 4 meV more in the first or 8 meV in the second, and that gain is counted. One that runs out of steps may have up to 50 meV left. The size correction (after Kumagai and Oba) uses a static permittivity of 12.1 to 16.2 by axis.", "This Mg has no valence electron left to give once the defect's charge is −1, so at +1 the further holes are on the host's atoms, some of which may have formed a new bond. Only the nearest neighbours are listed, so longer bonds may be left out.", "The remaining notes are on the crystal's structure and ground state.", "The gap of an oxide of Zn, Cd, In or tetravalent Sn in r²SCAN is often half the real one."], "caution": "Some of these results are doubtful; see the notes after them.", "structure": {"cell": {"a": 5.226, "c": 14.113}, "sites": [["In", "6c", 0, 0, 0.1382], ["Ga", "6c", 0, 0, 0.3504], ["O", "18f", 0.0223, 0.3797, 0.9216]], "relaxed_in": "r²SCAN", "starting_structure": "a calculated one from the Alexandria database"}, "values": {"host_band_gap_eV": 3.42, "stable_charges": [1, 0, -1], "transition_levels": [{"charges": "+1/0", "above_valence_band_eV": 0.45, "below_conduction_band_eV": 2.97}, {"charges": "0/-1", "above_valence_band_eV": 0.84, "below_conduction_band_eV": 2.58}]}, "ground_state": {"method": "r²SCAN", "program": "our DFT code", "energy_above_hull_meV_per_atom": 44, "magnetic_order": "none"}, "notes_on_the_results": {"notes": ["VASP then ran HSE06 on three of the defect's structures and on the perfect cell, with the atoms held. Those are the states that were stable in r²SCAN or might become so, and the hybrid hasn't tested any other charge. The valence-band top is the perfect cell's highest level, moved by r²SCAN's step from its k-point to the true top, and the gap of 3.4 eV is HSE06's by our DFT code.", "As the Fermi level rises through the gap, the defect's charge goes from +1 to 0, then −1. (+1/0) lies 0.45 eV above the valence-band top and 2.97 eV below the conduction-band bottom. (0/−1) lies 0.84 eV above the valence-band top and 2.58 eV below the conduction-band bottom.", "Counting from the valence-band top, the study from r²SCAN's energies, in the same gap, has (+1/0) unsettled at 0.01 eV; (0/−1) at 1.13 eV. That study's energy at a charge of 0 isn't plain r²SCAN's, whose self-interaction tends to spread a carrier. The trapped hole's energy is taken from its orbital, as calculated in the same structure without that carrier.", "At a charge of −1, it has 6 O at 2.05 to 2.23 Å, where In had 6 O at 2.11 to 2.27 Å. At a charge of 0, with one unpaired electron and 72% of the atoms' spin on one O, it has 6 O at 2.03 to 2.26 Å, where In had 6 O at 2.11 to 2.27 Å. At a charge of +1, it has 6 O at 2.02 to 2.22 Å, where In had 6 O at 2.11 to 2.27 Å, and one O atom has moved 0.9 Å off its site.", "At a charge of +1, HSE06 leaves a force of 1.3 eV/Å, net of any in the perfect cell, on an atom, so that state might gain up to some tenths of an eV by relaxing. With self-interaction taken out, the study in r²SCAN traps a hole 1.13 eV from the valence-band top, at a charge of 0. Methods can differ by half an eV or more on such a carrier, even on one structure.", "In the study in r²SCAN, the last hole at a charge of +1 is bound hardly more deeply, if at all, than one that traps itself in the perfect crystal, which gains 0.46 eV with its self-interaction avoided. So it may belong or pass to the host, and that charge may not be stable. HSE06 often makes so wide a gap too narrow, by a few tenths of an eV or, in the widest, by over 2 eV, so levels may lie further from one edge or both than is given, and one just inside the true gap may be missed.", "The remaining notes are on the crystal's structure and ground state.", "The crystal lies 44 meV per atom above another structure of this formula, a measured one (COD 4031807) in space group P6_3/mmc."]}, "run_times": {"this_property": ["Our DFT code, r²SCAN single point (10 atoms, 98 k-points): 7 s on 4 vCPUs (AMD EPYC).", "Our DFT code, HSE06 single point with band energies (10 atoms, 98 k-points, bands at 3 k-points): 50 s on 16 vCPUs (AMD EPYC).", "Our DFT code, r²SCAN single point with band energies (10 atoms, 196 k-points, bands at 4 k-points): 9 s on 4 vCPUs (AMD EPYC).", "Our DFT code, r²SCAN DFPT Γ-point phonons, permittivity and Born charges with their ground state (10 atoms, 5×5×5 k-mesh, further k-points of its own for the field's response): 31 s on 16 vCPUs (AMD EPYC).", "pydefect, finite-size charge corrections, 22 runs: 2 to 3 s each on 4 vCPUs, summing to 49 s.", "Its runs, timed or not, include those on the perfect crystal, and the semilocal search for the defect's structures."]}}